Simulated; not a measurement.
{"what": "The least recoil energy that knocks Mo off a surface, as in sputtering and in the ion step of plasma atomic layer etching", "surface": "bare Mo(100), then modified (added S: 1 in the cell, or 1.3 per nm²)", "kick": "It's given to the Mo atom, along the outward normal.", "series": "Other records change the material, its ending, the modifier, its coverage, the kicked atoms or the angle.", "method": "Born–Oppenheimer molecular dynamics in plane-wave PAW DFT, with r²SCAN in VASP, a cutoff of 400 eV and no dipole correction. It has a shifted 2×2 mesh, Gaussian smearing of 0.2 eV, whose free energy it follows, and the PAW files Mo and S.", "search": "The kicked atoms are given one common velocity, and the rest start still, at 0 K. Velocity Verlet moves them on VASP's forces, with no thermostat and a time step that keeps each move under about 0.1 Å. As bonds stretch, the electrons are solved again from spin-polarised starts, and a lower state is taken. A trial near the threshold then goes back to about where that state became the lower. The energy that it still gains is added to the outward motion of the kicked atoms and their ligands. A trial ends once the leading atom has turned back, or has come clear, with whatever it carries, by 2.5 Å more than the covalent radii's sum and at least 4 Å, or by 0.8 Å less once it's over the whole slab and pulled by under 0.2 eV/Å. One that does neither in 1.6 ps or 700 steps, or that nears the slab's next image, counts as not leaving. One that is clear counts as leaving if it has energy to spare. That is its kinetic energy along the normal, less the binding that remains and the numerical drift of the total energy, of which a hot molecule, or one with atoms that weren't kicked, is charged only its rise's share. The binding comes from the slab and the fragment calculated apart, each neutral and as it stands. Kicks are tried until one that takes it off and one that doesn't lie within 6%. That assumes that a stronger kick never does less, which can fail where the atom runs into others or can take them with it. Where that seemed likely, a weaker kick was tried too.", "limits": "This is one site and one direction, and counts only the first flight. What leaves is taken to be neutral, and the electrons stay in their lowest state that was found. Their total spin is free to change, which a real flight may be too quick for, and would then cost more. There are no vibrations, which would spread the threshold, and no spin–orbit coupling, which would lower it for a heavy open-shell atom. It isn't the ion energy at which sputtering begins, since an ion passes on only part of its energy, and that has to be turned outwards.", "check_against_measurements": "Three thresholds in r²SCAN were checked against electron-beam damage. A threshold's largest part is the energy to free an atom, which was checked by 24 elements' cohesive energies, without zero-point or spin–orbit terms. In r²SCAN those are a mean of 0.36 eV (6%) off, and the differences between elements 0.51 eV (25%), of which 94% have the right sign. The three thresholds meet the marks that were set beforehand, but those differences miss theirs, of 20%, so a comparison between elemental solids is rough. Mo's own cohesive energy is 5.70 eV, 16.5% under the measured one (Kittel, 2005). Its bonds to other elements weren't checked.", "slab": "Mo₅₆S, over 79 Å². The slab was cut from the bulk crystal, with 7 atomic layers. The lowest 2 are held at the bulk's places. The modified layer is the lowest, in r²SCAN+rVV10 in our DFT code, of those that learned potentials proposed after 6,096 trial structures. A plasma leaves a layer that is less ordered, and often thicker. Its lattice is r²SCAN+rVV10's, from our DFT code. Its free atoms were relaxed in r²SCAN in VASP, to a largest force of 0.03 eV/Å.", "threshold_in_r²SCAN": {"eV": 7.29, "between_eV": [7.095, 7.485], "found": "as the middle of those two kicks, to within 2.7%", "the_Mo_leaves_just_above_it_as": "Mo", "ratio_to_the_frozen_removal_energy": 1.1}, "doubts": ["Some of these results are doubtful; see the notes after them."], "the_kicked_atoms": {"about": "In r²SCAN, before the kick. Bonds are judged by distance, up to 1.25 times the covalent radii's sum, but none is counted between a compound's cations, and only one for an H on a non-metal. Bader's charges scatter by about 0.1 e between like atoms.", "kicked_mass_Da": 96.0, "depth_of_the_Mo_under_the_highest_atom_Å": 1.42, "bonds_to_the_rest_Å": {"Mo–Mo": [2.54, 2.58, 2.77, 2.79, 2.93, 2.93, 3.06, 3.13, 3.36], "Mo–S": [2.5]}, "in_the_way": "Going straight, a kicked Mo would pass 2.06 Å from S 56. They're 2.50 Å apart at rest, and their covalent radii sum to 2.59. So it probably has to squeeze past, and the threshold may not be a measure of its bonds alone.", "Bader_charges_e": {"the_kicked_Mo": 0.14, "mean_of_the_atoms_that_hold_it": {"Mo": 0.04, "S": -0.93}}, "the_slab's_moment_μB": 8.6}, "frozen_removal_energy": {"about": "The energy to take the kicked atoms far away with every atom frozen, theirs and the slab's, as single points on the r²SCAN structure. The slab and the free atoms are each neutral, and each the lowest that a few starting spins led to. The other methods start from r²SCAN's electronic states, and only rVV10 has long-range dispersion. Nothing relaxes, so it's more than a desorption energy.", "eV": {"r²SCAN": 6.6, "r²SCAN+rVV10": 6.99, "PBEsol": 8.27, "RPBE": 6.42}, "the_methods": "agree that it costs energy", "spread_eV": 1.85, "spread_%_of_r²SCAN's": 28.1, "moments_in_r²SCAN_μB": {"free Mo": 6, "the slab that is left": 9.0}, "note": "The slab that is left has 0.1 μB in PBEsol and 0.0 μB in RPBE."}, "trials_in_r²SCAN": [{"kick_eV": 7.095, "outcome": "the Mo turned back", "after_fs": 318, "steps_calculated": 82, "highest_rise_Å": 3.53, "drift_of_the_total_energy_%_of_the_kick": -3.8}, {"kick_eV": 7.485, "outcome": "Mo leaves", "after_fs": 259, "steps_calculated": 78, "highest_rise_Å": 4.45, "kinetic_energy_along_the_normal_eV": 0.31, "binding_that_remains_eV": 0.15, "spare_eV": 0.14, "gained_by_changes_of_spin_state_eV": 0.09, "drift_of_the_total_energy_%_of_the_kick": 0.2}, {"kick_eV": 7.897, "outcome": "Mo leaves", "after_fs": 229, "steps_calculated": 63, "highest_rise_Å": 4.54, "kinetic_energy_along_the_normal_eV": 0.58, "binding_that_remains_eV": 0.15, "spare_eV": 0.54, "gained_by_changes_of_spin_state_eV": 0.2, "drift_of_the_total_energy_%_of_the_kick": -1.3}, {"kick_eV": 9.544, "outcome": "Mo leaves", "after_fs": 163, "steps_calculated": 62, "highest_rise_Å": 4.65, "kinetic_energy_along_the_normal_eV": 2.33, "binding_that_remains_eV": 0.13, "spare_eV": 2.18, "gained_by_changes_of_spin_state_eV": 0.04, "drift_of_the_total_energy_%_of_the_kick": 0.2}], "the_slowest_flight_that_left": {"about": "In r²SCAN, after the kick of 7.485 eV. The rise, the kinetic energy and the pull are along the normal, for the centre of mass of the kicked atoms with any ligands that hung on them, less any that have broken away. Their moment is that within the PAW spheres, which hold only part of it.", "columns": ["fs", "rise_Å", "kinetic_energy_eV", "the_cell's_potential_energy_eV", "pull_back_eV_per_Å", "moment_μB"], "rows": [[14.84, 0.56, 6.21, 1.25, 3.73, 0.29], [28.18, 1.0, 4.85, 2.32, 2.93, 2.64], [46.5, 1.53, 3.51, 3.41, 2.18, 3.61], [67.99, 2.05, 2.47, 4.63, 1.79, 4.08], [93.04, 2.56, 1.66, 5.48, 1.42, 4.28], [122.77, 3.04, 1.07, 5.85, 1.0, 4.4], [160.99, 3.54, 0.67, 6.34, 0.64, 4.48], [207.7, 4.02, 0.42, 6.49, 0.38, 4.53]], "hardest_pull_eV_per_Å": 3.89, "at_a_rise_of_Å": 0.65, "as_Mo_comes_clear": {"angle_from_the_normal_deg": 20, "kinetic_energy_of_its_sideways_motion_eV": 0.04, "kinetic_energy_of_the_slab_eV": 0.51, "largest_move_of_an_atom_of_the_slab_Å": 0.46}}, "least_energy_of_a_particle_that_could_give_the_kick": {"about": "By the kinematics of one elastic head-on collision, from the r²SCAN threshold. They hold only for one direct hit from behind the atom, as by an electron that has crossed a thin foil, and aren't thresholds for a plasma's ions.", "an_ion_eV": {"He": 47.4, "Ne": 12.7, "Ar": 8.78, "Kr": 7.32, "Xe": 7.47}, "an_electron_keV": 255.0}, "tests_of_the_method": {"The frozen removal energy in r²SCAN on a shifted 4×4 mesh": {"eV": 6.57, "difference_eV": -0.04, "difference_%": -0.5}}, "structure": {"about": "In Å, with atoms counted from 0.", "cell": [[8.893, 0.0, 0.0], [0.0, 8.893, 0.0], [0.0, 0.0, 24.5]], "symbols": ["Mo", "Mo", "Mo", "Mo", "Mo", "Mo", "Mo", "Mo", "Mo", "Mo", "Mo", "Mo", "Mo", "Mo", "Mo", "Mo", "Mo", "Mo", "Mo", "Mo", "Mo", "Mo", "Mo", "Mo", "Mo", "Mo", "Mo", "Mo", "Mo", "Mo", "Mo", "Mo", "Mo", "Mo", "Mo", "Mo", "Mo", "Mo", "Mo", "Mo", "Mo", "Mo", "Mo", "Mo", "Mo", "Mo", "Mo", "Mo", "Mo", "Mo", "Mo", "Mo", "Mo", "Mo", "Mo", "Mo", "S"], "positions": [[0.0, 2.223, 2.0], [2.223, 4.446, 2.0], [0.0, 6.67, 2.0], [2.223, 0.0, 2.0], [4.446, 2.223, 2.0], [6.67, 4.446, 2.0], [4.446, 6.67, 2.0], [6.67, 0.0, 2.0], [0.0, 0.0, 3.572], [2.223, 2.223, 3.572], [0.0, 4.446, 3.572], [2.223, 6.67, 3.572], [4.446, 0.0, 3.572], [6.67, 2.223, 3.572], [4.446, 4.446, 3.572], [6.67, 6.67, 3.572], [-0.001, 6.67, 5.107], [2.226, -0.004, 5.098], [0.001, 2.224, 5.107], [2.224, 4.445, 5.107], [4.442, 6.672, 5.098], [6.67, -0.002, 5.104], [4.444, 2.224, 5.104], [6.67, 4.447, 5.107], [0.005, 4.451, 6.702], [2.221, 6.668, 6.728], [0.002, -0.002, 6.711], [2.223, 2.222, 6.704], [4.444, 4.448, 6.711], [6.668, 6.669, 6.704], [4.446, -0.001, 6.721], [6.672, 2.226, 6.69], [0.017, 2.22, 8.246], [2.223, 4.457, 8.244], [0.011, 6.669, 8.244], [2.223, -0.016, 8.206], [4.444, 2.216, 8.241], [6.667, 4.463, 8.246], [4.43, 6.669, 8.206], [6.662, -0.003, 8.241], [0.012, -0.026, 9.868], [2.232, 2.181, 9.84], [0.03, 4.476, 9.85], [2.243, 6.689, 9.93], [4.425, -0.022, 9.908], [6.671, 2.225, 9.755], [4.421, 4.458, 9.868], [6.628, 6.678, 9.84], [-0.304, 6.711, 11.262], [2.222, -0.008, 11.213], [-0.142, 2.358, 11.287], [2.264, 4.143, 11.262], [4.439, 6.668, 11.213], [6.815, 0.155, 11.294], [4.602, 2.369, 11.294], [6.805, 4.304, 11.287], [6.654, 2.208, 12.713]], "held_atoms": [0, 1, 2, 3, 4, 5, 6, 7, 8, 9, 10, 11, 12, 13, 14, 15], "kicked_atoms": [53], "direction_of_the_kick": [0, 0, 1], "moves_of_over_0.2_Å_by_the_end_of_the_trial_at_7.485_eV": {"Mo 48": [0.21, 0.05, 0.02], "Mo 50": [0.19, -0.12, 0.02], "Mo 51": [-0.08, 0.3, 0.1], "Mo 53": [0.4, -0.62, 4.45], "Mo 54": [-0.29, -0.05, 0.06], "S 56": [-0.02, -0.02, -0.46]}}, "notes_on_the_results": {"doubts": ["r²SCAN gives this metal's slab magnetic moments, which the real one probably lacks."]}, "run_times": ["r²SCAN relaxation in VASP (57 atoms): 2,503 s on 32 vCPUs (AMD EPYC).", "single point in VASP (r²SCAN), 7 runs (56 to 57 atoms): 984 to 5,821 s each on 32 vCPUs (AMD EPYC, Intel Xeon).", "single points of a free atom or molecule in VASP, in several spin states (r²SCAN) (1 atoms): 260 s on 16 vCPUs (AMD EPYC).", "a leg of a r²SCAN trajectory in VASP, 14 runs (57 atoms): 3,023 to 10,431 s each on 32 vCPUs (AMD EPYC, Intel Xeon).", "single points in VASP (r²SCAN, r²SCAN+rVV10, PBEsol, RPBE), 2 runs (56 to 57 atoms): 2,010 to 2,512 s each on 32 vCPUs (AMD EPYC, Intel Xeon).", "single points of a free atom or molecule in VASP, in several spin states (r²SCAN, r²SCAN+rVV10, PBEsol, RPBE) (1 atoms): 277 s on 16 vCPUs (AMD EPYC).", "r²SCAN single point in VASP, with Bader's charges by critic2 (57 atoms): 1,016 s on 32 vCPUs (Intel Xeon)."]}